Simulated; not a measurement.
{"formula": "MgHgO2", "space_group": "R-3m", "property": "point defect", "of": {"defect": "La on Hg's site"}, "method": {"name": "HSE06 supercell at one k-point, with the atoms held where r²SCAN left them after a search in PBEsol, and corrected for its size", "program": "VASP 6.6.1, with our DFT code for the band gap and the permittivities, and pydefect 0.10.1 for the correction", "known_error": "Twenty donors' levels were 0.13 eV from measured ones on average, but the eight deeper than 0.1 eV were 0.3 off and the worst 1.2."}, "notes": ["Charges from +2 to −1 were calculated, in a supercell of 64 atoms whose images lie 9.5 Å apart. There, at one mean-value k-point, away from Γ, VASP relaxed 13 defect structures with PBEsol, and then, with r²SCAN, the best at each charge that the defect held. A relaxation stops, often at its first step in the second functional, once it is predicted to gain under 4 meV more in the first or 8 meV in the second, and that gain is counted. One that runs out of steps may have up to 50 meV left. The size correction (after Kumagai and Oba) uses a static permittivity of 7.3 to 9.9 by axis.", "Where La has a partly filled d or f shell, its levels are less sure, since its structures and spins come from semilocal functionals, and a hybrid too can misplace such a shell.", "Only the nearest neighbours are listed, so longer bonds may be left out.", "The remaining notes are on the crystal's structure and ground state.", "The gap in r²SCAN is typically 20 to 30% too narrow, by our tests.", "With spin–orbit coupling a gap in r²SCAN is usually too narrow, so it needn't be nearer the real one than the gap without."], "caution": "Some of these results are doubtful; see the notes after them.", "structure": {"cell": {"a": 3.199, "c": 18.042}, "sites": [["Mg", "3a", 0, 0, 0], ["Hg", "3b", 0, 0, 0.5], ["O", "6c", 0, 0, 0.3905]], "relaxed_in": "r²SCAN", "starting_structure": "a calculated one, made by putting other elements into a structure from the Materials Project or the Crystallography Open Database and relaxing it with the learned potential PET-OMat"}, "values": {"host_band_gap_eV": 3.21, "stable_charges": [1, 0], "further_charges_may_be_stable": true, "transition_levels": [{"charges": "+1/0", "above_valence_band_eV": null, "below_conduction_band_eV": null}]}, "ground_state": {"method": "r²SCAN", "program": "our DFT code", "energy_above_hull_meV_per_atom": 0, "magnetic_order": "none"}, "notes_on_the_results": {"notes": ["VASP then ran HSE06 on four of the defect's structures and on the perfect cell, with the atoms held. Those are the states that were stable in r²SCAN or might become so, with any other spin that lay lowest in PBEsol but that neither of the two could hold, and the hybrid hasn't tested any other charge. The valence-band top is the perfect cell's highest level, moved by r²SCAN's step from its k-point to the true top, and the gap of 3.2 eV is HSE06's by our DFT code. These values leave out spin–orbit coupling, which narrows the ground state's gap by 0.13 eV.", "As the Fermi level rises through the gap, the defect's charge goes from +1 to 0. (+1/0) isn't settled: at a charge of 0, the study in r²SCAN, with self-interaction taken out, traps its electron, and the hybrid binds it less than that study does, and by under 0.6 eV if at all, on a structure from that study. It isn't known whether the defect can turn negative.", "Counting from the valence-band top, the study from r²SCAN's energies, in the same gap, has (+2/+1) at 0.23 eV; (+1/0) at 2.46 eV. That study's energy at a charge of 0 isn't plain r²SCAN's, whose self-interaction tends to spread a carrier. The trapped electron's energy is taken from its orbital, as calculated in the same structure without that carrier. Not all of that study's levels are settled.", "At a charge of +1, it has 2 O at 2.09 Å, where Hg had 2 O at 1.98 Å, and lies 0.5 Å off the site.", "With self-interaction taken out, the study in r²SCAN traps an electron 0.76 eV from the conduction-band bottom, at a charge of 0. Methods can differ by half an eV or more on such a carrier, even on one structure.", "These further numbers aren't settled. A state at a charge of 0 isn't counted, since a carrier is bound less than in r²SCAN with its self-interaction taken out. If it is counted, then by HSE06's own states, at +2, +1 and 0, (+1/0) lies 0.38 eV below the conduction-band bottom.", "No starting structure put a second electron into the first one's distortion, so a state with two may lie lower than any here, which would deepen its level or add one.", "HSE06 often makes so wide a gap too narrow, by a few tenths of an eV or, in the widest, by over 2 eV, so levels may lie further from one edge or both than is given, and one just inside the true gap may be missed."]}, "run_times": {"this_property": ["Our DFT code, r²SCAN single point (4 atoms, 196 k-points): 3 s on 4 vCPUs (AMD EPYC 9R45).", "Our DFT code, HSE06 single point with band energies (4 atoms, 196 k-points, bands at 3 k-points): 15 s on 16 vCPUs (Intel Xeon).", "Our DFT code, r²SCAN single point with band energies (4 atoms, 432 k-points, bands at 4 k-points): 4 s on 4 vCPUs (Intel Xeon 6975P-C).", "Our DFT code, r²SCAN DFPT Γ-point phonons, permittivity and Born charges with their ground state (4 atoms, 338 k-points, further k-points of its own for the field's response): 25 s on 4 vCPUs (Intel Xeon 6975P-C).", "pydefect, finite-size charge corrections, 23 runs: 3 to 5 s each on 4 vCPUs (AMD EPYC), summing to 78 s.", "Its runs, timed or not, include those on the perfect crystal, and the semilocal search for the defect's structures."]}}